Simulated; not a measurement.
{"formula": "Li6CeU2N6", "space_group": "P-3", "property": "relaxed structure and formation energy", "method": {"name": "r²SCAN", "program": "dft", "known_error": "On compounds of Pa to Cm in our tests, with or without rVV10, it missed over 50 measured formation enthalpies by 0.07 to 0.08 eV per atom and 147 volumes by 2.2% on average. Its competing phases and elements may have used any of our builds. Put on one zero, their energies agreed within 0.13 meV per atom in nine of ten, but about one magnetic run in fifty ended in another state."}, "notes": ["A learned potential took the relaxation's first steps, and DFT finished it. No distortion of lower symmetry was looked for, except any that an order of spins or orbitals brings, so the crystal may be unstable against one.", "The values with spin–orbit coupling rest on a further run, with no atom moved and the spins started along c. All the others leave it out. With Pa to Cm we haven't tested the coupling's effect on the formation energy against measurement, and it can differ much between functionals and between programs.", "The hull is built from a list of measured and predicted phases of these elements, in the same method. Most of those were relaxed by a learned potential and then loosely by DFT, which in a few left the potential's cell as it was.", "In our tests the cohesive energies of Th to Cm missed by up to 1 eV per atom.", "The states at the Fermi level are averaged over about 0.1 eV.", "The formation energy is relative to bcc Li, fcc Ce, α-U and N₂ molecules.", "Our list of phases has no other structure of this formula, so none was compared.", "r²SCAN leaves the 4f electron of trivalent Ce at the Fermi level, which can make an insulator a metal. A partly filled 4f shell has several states in r²SCAN, and a calculation can end in one that is up to 0.1 eV per atom above the lowest.", "A partly filled 5f shell has several states in r²SCAN, and a calculation can end in one that is up to 0.1 eV per atom above the lowest, with another gap and another ranking of the magnetic orders. In our tests, r²SCAN's volumes for metals with moments on uranium ran from 4% too small to 7% too large. In our tests against measurement, r²SCAN bound U₂N₃ too strongly, by 0.12 to 0.15 eV per atom, though it had UN's formation energy right.", "The moments on uranium are the spins alone, without the orbital moment, which opposes the spin and is usually as large or larger. The real moments on uranium, and their order, may be quite different, and in many such metals they vanish.", "Uranium has no stable isotope, so this crystal is radioactive.", "DFT can miss strong correlation in the 5f bands of uranium, so the real states at the Fermi level may be quite different.", "r²SCAN can give a metal moments that are too large, or that the real one lacks, and can choose the wrong order.", "The moment on Ce is the spin alone, without the orbital moment, which opposes the spin and is usually larger."], "caution": "Some of these results are doubtful; see the notes after them.", "structure": {"cell": {"a": 6.191, "c": 5.432}, "sites": [["Li", "6g", 0.0595, 0.3734, 0.4052], ["Ce", "1a", 0, 0, 0], ["U", "2d", "1/3", "2/3", 0.9778], ["N", "6g", 0.0104, 0.6489, 0.2245]], "relaxed_in": "r²SCAN", "before_relaxation": {"source": "a calculated one, made by putting other elements into a structure from the Materials Project or the Crystallography Open Database and relaxing it with the learned potential PET-OMat", "space_group": "P-3", "cell": {"a": 6.19, "c": 5.388}, "sites": [["Li", "6g", 0.0694, 0.3792, 0.4073], ["Ce", "1a", 0, 0, 0], ["U", "2d", "1/3", "2/3", 0.9726], ["N", "6g", 0.0106, 0.6468, 0.2213]]}}, "values": {"formation_energy_eV_per_atom": -1.145, "energy_above_hull_meV_per_atom": 2, "cohesive_energy_eV_per_atom": 4.68, "band_gap_eV": 0.0, "states_at_fermi_level_per_eV_per_atom": 0.34, "unenhanced_sommerfeld_coefficient_mJ_per_K2_per_mol_of_atoms": 0.81, "density_g_per_cm3": 6.83, "volume_Å3_per_atom": 12.02, "magnetic_order": "ferromagnetic", "kind_of_order_is_decided_in_this_method": false, "net_moment_μB_per_formula_unit": 4.0, "formation_energy_with_spin_orbit_eV_per_atom": -1.161, "band_gap_with_spin_orbit_eV": 0.0, "states_at_fermi_level_with_spin_orbit_per_eV_per_atom": 0.37, "dimensions_of_bonding": 3, "is_polar": false, "nearest_neighbours_Å": {"Li–N": 2.05, "U–N": 2.32, "Ce–N": 2.52}, "neighbours": {"Li": "4 N (3 at 2.05 to 2.12 and 1 at 2.69 Å), 5 Li (1 at 2.28, 2 at 2.39 and 2 at 3.05 Å), 1 U at 2.91 Å and 1 Ce at 3.08 Å", "Ce": "6 N at 2.52 Å, 6 Li at 3.08 Å and 6 U at 3.58 Å [CeN₆ octahedron, angles 81 to 99°]", "U": "6 N (3 at 2.32 and 3 at 2.36 Å), 9 Li (3 at 2.91, 3 at 3.11 and 3 at 3.57 Å), 3 Ce at 3.58 Å and 3 U at 3.58 Å [UN₆ octahedron, angles 80 to 99°]", "N": "4 Li (3 at 2.05 to 2.12 and 1 at 2.69 Å), 2 U at 2.32 and 2.36 Å and 1 Ce at 2.52 Å"}, "lowest_mixture_of_other_formulas": [{"formula": "Li3UN3", "space_group": "Pm-3m", "share_of_atoms": 0.56, "formation_energy_eV_per_atom": -1.157, "structure_is_from": "OQMD"}, {"formula": "Ce5UN6", "space_group": "C2/m", "share_of_atoms": 0.16, "formation_energy_eV_per_atom": -1.694, "structure_is_from": "Alexandria"}, {"formula": "LiUN2", "space_group": "I4_1/amd", "share_of_atoms": 0.16, "formation_energy_eV_per_atom": -1.425, "structure_is_from": "the Materials Project"}, {"formula": "Li", "share_of_atoms": 0.12}], "energy_above_that_mixture_meV_per_atom": 2}, "notes_on_the_results": {"notes": ["Through its 4 N, Li shares edges with 3 Li, 1 Ce and 2 U, and corners with 6 Li (Li–N–Li 93 to 113°), 2 Ce and 4 U. Through its 6 N, Ce shares edges with 6 Li and 6 U, and corners with 12 Li. Through its 6 N, U shares edges with 6 Li, 3 Ce and 3 U, and corners with 12 Li.", "The magnetic order is undecided, since the lowest states are too close to rank with confidence."]}, "run_times": {"relaxation_and_ground_state": ["The learned potential PET-OMat, first guess at the structure, which DFT may not use (15 atoms): 11 s on 4 vCPUs (AMD EPYC).", "r²SCAN single point, 2 runs (15 atoms): 10 s (180 k-points, light settings) and 13 s (80 k-points, spin-polarised) on 4 vCPUs.", "r²SCAN single point, 17 runs (spin-polarised): from 7 s (15 atoms, 180 k-points, light settings) to 2.2 min (60 atoms, 144 k-points) on 16 vCPUs, summing to 8.1 min.", "r²SCAN relaxation, 3 runs (spin-polarised): from 1.8 min (15 atoms, 252 k-points, 8 steps) to 8.2 min (30 atoms, 288 k-points, 6 steps) on 16 vCPUs, summing to 16 min.", "r²SCAN single point, 2 runs (30 atoms, spin-polarised): 3.4 min (288 k-points) and 4.4 min (144 k-points, light settings) on 16 vCPUs.", "r²SCAN single point with band energies, 2 runs (15 atoms, 576 k-points, spin-polarised): 12 s (bands at 3 k-points) and 24 s (bands at 206 k-points) on 16 vCPUs (AMD EPYC).", "r²SCAN single point with density of states (15 atoms, 150 k-points, 1,200-point k-mesh for the density of states, spin-polarised): 16 s on 16 vCPUs (AMD EPYC).", "r²SCAN+SOC single point with density of states (15 atoms, 150 k-points, 1,200-point k-mesh for the density of states): 40 s on 16 vCPUs (AMD EPYC).", "Together these used 8.9 vCPU-hours."]}}